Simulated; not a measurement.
{"property": "core-level binding energies and their shifts (XPS)", "surface": "amorphous SiO₂ with 4.1 Si–CH₃ per nm²", "species": "triazole (1,2,4-triazole), adsorbed whole. No atom of it is within bonding distance of the surface. It donates 1 hydrogen bond.", "structure_from": "r²SCAN+rVV10 in our DFT code relaxed it, after a search with a learned potential. It's the lowest structure found in which the adsorbate stays whole, and its reactions, which may lead lower, weren't searched for. In that functional it lies at -0.75 eV from the clean slab and the free adsorbate.", "series": ["Core levels after adsorption of aromatic rings on amorphous SiO₂ with 4.1 Si–CH₃ per nm², changing the ring", "Core levels after adsorption of triazole on the metals, nitrides and oxides that meet in selective deposition, changing the surface", "Core levels after adsorption of triazole on amorphous SiO₂, changing how the surface is ended"], "slab": "The slab was cut from a glass that the learned potential PET-MAD-S 1.6 quenched from the melt, and that r²SCAN+rVV10 relaxed to zero stress. Its lower part is held, and the cut bonds there are capped with H or OH. That potential chose which silanols to condense, and annealed the top, and r²SCAN+rVV10 then chose among several forms. CH₃ took the place of every silanol's OH, and one Si bears two. Here its cell has 54 O, 29 Si, 27 H, 8 C and 3 N in all, on 1.45 nm², which makes 0.69 of the added species per nm². This is one patch of 1.5 nm² of one glass, whose sites differ from each other and from other patches'. It has strained small rings, and hollows about 5 Å deep. Its CH₃ are crowded, so taking one off can also release strain.", "definition": "A binding energy is the energy that takes one electron out of that atom's core shell, with the other electrons relaxed and the nuclei held, as in the main line of an X-ray photoelectron spectrum (XPS). It counts from the clean face's vacuum level, with the substrate's own lines held where they are on the clean face, as spectra are aligned in practice. A measured spectrum counts from the sample's Fermi level, and so lies several eV lower, so it's the distances between the lines here, the substrate's included, that compare with one. A shift is this line less the other, so that a positive one is a higher binding energy. Its initial-state part is the change in the depth of the shell's Kohn–Sham level without a hole, and its final-state part is the rest, which is negative where the hole is better screened. Satellites, multiplets and vibrations are left out.", "method": "Plane-wave PAW DFT in VASP 6.6.1, in r²SCAN, HSE06 and PBEsol, all on that one structure, with a cutoff of 450 eV, real-space projectors, Gaussian smearing of 0.05 eV, the Γ point, and the Coulomb kernel cut off across the vacuum. The PAW files are O, Si_GW, H, C and N_GW. Each energy is the difference of two self-consistent total energies, with and without the hole (ΔSCF). The hole is spherical and has no spin, and the rest of the core is frozen. The runs have no spin. The electron leaves the slab. Our own classical correction turns the thin slab, with a hole in every cell, into a thick solid with one hole. It treats the hole as a charge in a layered dielectric (after Komsa and Pasquarello, Phys. Rev. Lett. 110, 095505, 2013), whose permittivity is the slab's own answer to a field in r²SCAN. With a hole the bands' fillings are held, with few or no empty bands, so VASP's warnings of too few bands and of their order are expected. The energy is minimised until a step gains under 3 meV, or for at most 16 steps (twice, if those still gain over 30), in PBEsol from the ground state's orbitals, and then in each other functional from the last one's. That aims at the state which grows out of the ground state, though where the hole pulls an empty level down, electrons can drift into it. Charges are Bader's, from critic2, and count the hole's own. They're only a rough guide to a shift, since a hole makes its atom's basin swell, and the border between two atoms of one element moves easily. So a species' gain of Bader electrons overstates what the hole draws from the slab, most of all where its atom is bonded to the surface. A bond here is a distance within about 0.4 Å of the sum of two covalent radii.", "scale": "The calculation gives only differences, so each functional is made to match one measured line of each element, which no shift depends on: N 1s at 405.52 eV in NH3 gas (as given by Jana and Herbert, 2023); C 1s at 290.84 eV in CH4 gas (as given by Wang and Chong, 2025); O 1s at 539.9 eV in H2O gas (as given by Ozaki et al., 2016); Si 2p3/2 at 107.1 eV in SiH4 gas (our estimate from the 107.3 eV that Ozaki et al., 2016 give for Si 2p, which we take for the doublet's centre).", "known_errors": "Our lab check was on OH, water and small molecules on oxides, half of them on TiO₂. r²SCAN missed 14 measured shifts between two lines of one element in one sample by 0.30 eV on average, or 11% of their mean size (HSE06 by 0.31 eV and PBEsol by 0.29 eV), and by 1.1 at most, and had the right sign in 14 of the 14 of 0.2 eV or more. It missed 4 distances between lines of unlike elements by 0.34 eV on average, or 0.16% (HSE06 by 0.26 eV and PBEsol by 0.53 eV), and by 0.5 at most. That met our own marks. It had no case like this one, with such a species on this sort of substrate, so these values' errors may be larger. On the molecules by which we chose the PAW files, r²SCAN's shifts differed on average from those of all-electron PySCF, whose whole core relaxes, by 0.04 eV for N (1%; 8 molecules; 0.02 eV in the final-state part alone), 0.05 eV for C (1%; 10 molecules; 0.03 eV in the final-state part alone), 0.03 eV for O (2%; 8 molecules; 0.05 eV in the final-state part alone) and 0.18 eV for Si (7%; 6 molecules; 0.11 eV in the final-state part alone). In tests on a few insulators and semiconductors, a line moved by 0.03 eV on average and 0.16 at most with the holes twice as far apart, at the same coverage (21 holes, in PBEsol); by 0.03 eV on average and 0.10 at most with a thicker slab (9 holes, in PBEsol); by 0.01 eV on average and 0.08 at most with a finer k-mesh (15 holes, in PBEsol); by 0.03 eV on average and 0.13 at most with a cutoff of 600 eV and exact projectors (9 holes, in r²SCAN). Between our thin slabs of one compound, the distance of the substrate's own lines from each other varies by up to about 0.4 eV (0.7 in SrTiO₃). No shift of a surface species from a free molecule was checked against measurements, and such a one also has the error of the face's vacuum level. The lines are for this coverage, and include the field of the species in the other cells. In three PBEsol tests outside metals, a quarter of the coverage moved a line by 0.14 to 0.37 eV, or 14 to 27% of the species' change to the vacuum level. A line also depends on its structure: bonds 0.02 Å shorter moved one molecule's Hf 4f by 0.22 eV.", "substrate": {"about": "Its own lines are of a hole on one atom near the clean slab's middle, which is only 5 Å under its outermost atoms, moved by their initial-state shifts to the mean of that element's atoms there.", "binding_energy_eV": {"Si 2p3/2": {"r²SCAN": 108.09, "HSE06": 108.1, "PBEsol": 107.83}, "O 1s": {"r²SCAN": 537.34, "HSE06": 537.28, "PBEsol": 537.31}}, "standard_deviation_of_those_atoms'_levels_in_r²SCAN_eV": {"Si": 0.22, "O": 0.18}, "electronic_permittivity_in_the_slab's_middle_in_r²SCAN": 2.4, "change_of_the_vacuum_level_from_the_clean_face's_in_r²SCAN_eV": 0.24}, "lines": [{"line": "N 1s", "atom": "N1", "which_is": "N in triazole (which has no bond to the surface), bonded to H, C and N", "atoms_like_it_with_itself": 1, "bond_lengths_ang": {"H": [1.01], "C": [1.34], "N": [1.35]}, "hydrogen_bonds": ["donated to O, 2.25 Å from the H"], "height_over_the_clean_face's_outermost_heavy_atom_ang": -3.6, "binding_energy_eV": {"r²SCAN": 405.75, "HSE06": 405.77, "PBEsol": 405.71}, "shifts": [{"from": "free triazole's N bonded to H, C and N", "eV": {"r²SCAN": -1.89, "HSE06": -1.91, "PBEsol": -1.99}, "initial-state_part_in_r²SCAN_eV": -0.67, "final-state_part_in_r²SCAN_eV": -1.22}], "in_r²SCAN": {"bader_charge_without_and_with_the_hole_e": [-0.91, -1.02], "species'_gain_of_bader_electrons_with_the_hole": 0.1, "correction_for_the_hole's_images_already_included_eV": 2.08}}, {"line": "C 1s", "atom": "C2", "which_is": "C in triazole (which has no bond to the surface), bonded to H and 2 N", "atoms_like_it_with_itself": 1, "bond_lengths_ang": {"H": [1.08], "N": [1.32, 1.36]}, "height_over_the_clean_face's_outermost_heavy_atom_ang": -2.2, "binding_energy_eV": {"r²SCAN": 290.49, "HSE06": 290.54, "PBEsol": 290.44}, "shifts": [{"from": "free triazole's C bonded to H and 2 N (the one at 292.12 eV in r²SCAN, 1.32 and 1.36 Å from its heavy neighbours)", "eV": {"r²SCAN": -1.63, "HSE06": -1.66, "PBEsol": -1.72}, "initial-state_part_in_r²SCAN_eV": -0.47, "final-state_part_in_r²SCAN_eV": -1.16}], "in_r²SCAN": {"bader_charge_without_and_with_the_hole_e": [1.07, -0.21], "species'_gain_of_bader_electrons_with_the_hole": 0.1, "correction_for_the_hole's_images_already_included_eV": 2.1}}, {"line": "C 1s", "atom": "C3", "which_is": "C in triazole (which has no bond to the surface), bonded to H and 2 N", "atoms_like_it_with_itself": 1, "bond_lengths_ang": {"H": [1.08], "N": [1.32, 1.34]}, "height_over_the_clean_face's_outermost_heavy_atom_ang": -2.5, "binding_energy_eV": {"r²SCAN": 291.04, "HSE06": 291.12, "PBEsol": 290.96}, "shifts": [{"from": "free triazole's C bonded to H and 2 N (the one at 292.76 eV in r²SCAN, 1.32 and 1.34 Å from its heavy neighbours)", "eV": {"r²SCAN": -1.72, "HSE06": -1.75, "PBEsol": -1.81}, "initial-state_part_in_r²SCAN_eV": -0.56, "final-state_part_in_r²SCAN_eV": -1.16}], "in_r²SCAN": {"bader_charge_without_and_with_the_hole_e": [1.08, -0.21], "species'_gain_of_bader_electrons_with_the_hole": 0.1, "correction_for_the_hole's_images_already_included_eV": 2.1}}, {"line": "N 1s", "atom": "N4", "which_is": "N in triazole (which has no bond to the surface), bonded to C and N", "atoms_like_it_with_itself": 1, "bond_lengths_ang": {"C": [1.32], "N": [1.35]}, "height_over_the_clean_face's_outermost_heavy_atom_ang": -3.5, "binding_energy_eV": {"r²SCAN": 404.08, "HSE06": 404.1, "PBEsol": 404.12}, "shifts": [{"from": "free triazole's N bonded to C and N", "eV": {"r²SCAN": -1.71, "HSE06": -1.77, "PBEsol": -1.79}, "initial-state_part_in_r²SCAN_eV": -0.52, "final-state_part_in_r²SCAN_eV": -1.19}], "in_r²SCAN": {"bader_charge_without_and_with_the_hole_e": [-0.72, -0.73], "species'_gain_of_bader_electrons_with_the_hole": 0.1, "correction_for_the_hole's_images_already_included_eV": 2.09}}, {"line": "N 1s", "atom": "N5", "which_is": "N in triazole (which has no bond to the surface), bonded to 2 C", "atoms_like_it_with_itself": 1, "bond_lengths_ang": {"C": [1.32, 1.36]}, "height_over_the_clean_face's_outermost_heavy_atom_ang": -1.5, "binding_energy_eV": {"r²SCAN": 403.42, "HSE06": 403.46, "PBEsol": 403.45}, "shifts": [{"from": "free triazole's N bonded to 2 C", "eV": {"r²SCAN": -1.58, "HSE06": -1.59, "PBEsol": -1.66}, "initial-state_part_in_r²SCAN_eV": -0.42, "final-state_part_in_r²SCAN_eV": -1.16}], "in_r²SCAN": {"bader_charge_without_and_with_the_hole_e": [-1.28, -1.13], "species'_gain_of_bader_electrons_with_the_hole": 0.1, "correction_for_the_hole's_images_already_included_eV": 2.12}}], "agreement_of_the_functionals": {"shifts_whose_sign_they_agree_on": 5, "shifts_whose_sign_they_disagree_on": 0, "their_mean_span": "0.09 eV, or 5% of the shifts' mean size"}, "clean_face's_top_atoms'_binding_energies_in_r²SCAN_eV": ["C bonded to 3 H and Si, 0.7 Å deep: 289.31"], "structure": {"about": "In Å, with z along the outward normal. The atoms with lines are numbered, and the rest of the species and the slab's nearest atoms follow.", "cell_ang": [[12.048, 0.0, 0.0], [-0.184, 12.041, 0.0], [0.0, 0.0, 22.0]], "atoms": ["N1 0.00 0.00 0.00", "C2 -0.61 -1.40 1.41", "C3 -0.12 0.62 1.18", "N4 -0.32 -1.30 0.12", "N5 -0.50 -0.24 2.11", "H -0.90 -2.34 1.85", "H 0.05 1.68 1.31", "H 0.22 0.38 -0.91", "O -0.27 -0.63 -2.86", "O -0.52 2.62 -1.25", "H 1.76 0.97 2.96", "H 1.51 -1.25 3.67", "H 2.11 2.70 2.89", "O -2.81 -2.49 -0.61", "O 1.59 -3.75 2.10", "O 2.46 -1.69 0.74", "O 1.87 -1.77 -2.02", "O -1.88 7.26 0.43", "O -2.69 2.78 0.98", "O 1.74 3.54 -0.31", "C 2.56 1.71 3.04", "O -3.04 0.18 -0.16", "Si 0.70 -1.89 -3.15", "Si 0.31 4.00 -0.91", "Si -1.67 -0.11 -3.49", "O 2.66 2.02 -2.29", "O -1.69 1.49 -3.33", "Si -1.83 2.63 -2.23", "Si -3.41 -1.08 -1.14", "Si 2.91 -2.01 -0.79", "O 3.37 1.60 0.30", "O -0.70 4.84 0.02"]}, "run_times": ["the ground state of a slab in VASP, in PBEsol and then r²SCAN and then HSE06, with its answer to a field (121 atoms): 838 s on 16 vCPUs (AMD EPYC).", "a core hole of a slab in VASP, in PBEsol and then r²SCAN and then HSE06, 5 runs (121 atoms): 450 to 762 s each on 16 vCPUs (AMD EPYC)."]}